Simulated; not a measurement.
{"formula": "GaAl2P3", "space_group": "Cc", "property": "point defect", "of": {"defect": "Mg on Ga's site"}, "method": {"name": "r²SCAN supercell at one k-point, searched from several starting structures in PBEsol, corrected for its size, and set against HSE06's band edges", "program": "VASP 6.6.1, with our DFT code for the band edges and the permittivity, and pydefect 0.10.1 for the correction", "known_error": "Twenty-four acceptors' levels were 0.26 eV from measured ones on average, and mostly too deep; formation energies were 0.5 eV off for Schottky and Frenkel pairs, nearly all in halides, and a like calculation of neutral oxygen vacancies was 0.8 eV off."}, "notes": ["Charges from +1 to −1 were calculated, in a supercell of 48 atoms whose images lie 10.2 Å apart. There, at one mean-value k-point, away from Γ, VASP relaxed eight defect structures with PBEsol, and then, with r²SCAN, the best at each charge that the defect held. A relaxation stops, often at its first step in the second functional, once it is predicted to gain under 4 meV more in the first or 8 meV in the second, and that gain is counted. One that runs out of steps may have up to 50 meV left. The size correction (after Kumagai and Oba) uses a static permittivity of 10.1.", "Only the nearest neighbours are listed, so longer bonds may be left out.", "The remaining notes are on the crystal's structure and ground state.", "The gap in r²SCAN is typically 20 to 30% too narrow, by our tests."], "values": {"host_band_gap_eV": 2.29, "stable_charges": [0, -1], "transition_levels": [{"charges": "0/-1", "above_valence_band_eV": 0.08, "below_conduction_band_eV": 2.21, "kind": "shallow acceptor"}], "formation_energy_with_fermi_level_at_valence_band_top_eV": {"0": 1.72, "-1": 1.8}, "formation_energy_with_fermi_level_in_mid_gap_eV": 0.66, "growth_for_these_energies": {"favours_the_defect": "most", "chemical_potentials_from_elements_at_0_K_eV": {"Mg": -1.25, "Ga": -0.86}, "in_equilibrium_with": ["solid GaP from the Materials Project", "solid Mg₃P₂ from the Materials Project", "solid MgP₄ from the Materials Project"]}}, "structure": {"cell": {"a": 6.702, "b": 11.606, "c": 6.701, "beta": 109.48}, "sites": [["Ga", "4a", 0, 0.083, 0], ["Al", "4a", 0.0002, 0.2499, 0.5001], ["Al", "4a", 0.4996, 0.0834, 0.5], ["P", "4a", 0.3749, 0.4168, 0.1252], ["P", "4a", 0.3752, 0.2503, 0.6251], ["P", "4a", 0.3749, 0.0834, 0.125]], "relaxed_in": "r²SCAN", "starting_structure": "a calculated one from the Alexandria database"}, "ground_state": {"method": "r²SCAN", "program": "our DFT code", "energy_above_hull_meV_per_atom": 3, "magnetic_order": "none"}, "notes_on_the_results": {"notes": ["Aligned by the mean electrostatic potential, HSE06's valence-band top lies 0.30 eV below r²SCAN's, and its conduction-band bottom 0.07 eV above r²SCAN's, whose gap is 1.93 eV with the supercell's settings. Unless it is said below, a deep level stays put while those edges move, so its depth changes by that edge's shift.", "The level (0/−1) is shallow: no deeper state of its hole was found by a search that began in PBEsol, and a hydrogen-like model with a calculated band mass of 0.6 free-electron masses binds it by roughly 0.08 eV.", "At a charge of −1, it has 4 P at 2.46 Å, where Ga had 4 P at 2.37 Å.", "These energies put the crystal 3 meV per atom above its competing phases of other formulas, which is within the functional's error, so it is taken as level with them, which narrows the chemical potentials' range or fixes them.", "With the Fermi level less than 0.49 eV below the conduction-band bottom its energy is below zero, so it would form until it had pushed the Fermi level back."]}, "run_times": {"this_property": ["Our DFT code, r²SCAN single point (12 atoms, 36 k-points): 8 s on 4 vCPUs (AMD EPYC).", "Our DFT code, HSE06 single point with band energies (12 atoms, 36 k-points, bands at 2 k-points): 63 s on 16 vCPUs (AMD EPYC).", "Our DFT code, r²SCAN single point with band energies (12 atoms, 84 k-points, bands at 4 k-points): 11 s on 4 vCPUs (AMD EPYC).", "Our DFT code, r²SCAN DFPT Γ-point phonons, permittivity and Born charges with their ground state (12 atoms, 4×4×4 k-mesh, 6×6×6 k-mesh for the density and further k-points of its own for the field's response): 83 s on 16 vCPUs (AMD EPYC).", "pydefect, finite-size charge corrections, 7 runs: 2 s each on 4 vCPUs, summing to 14 s.", "Its runs, timed or not, include those on the perfect crystal, and any on an element, but not those behind its hull of competing phases."]}}